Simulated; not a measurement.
{"formula": "OsP2", "space_group": "Pnnm", "property": "Bader charges", "method": {"name": "r²SCAN, with Bader's analysis of the density", "program": "our DFT code", "known_error": "In our tests on over 100 crystals, our DFT code's and VASP's mean charges of an element differed by 0.01 e in the median, and by about 0.3 e at most, in perchlorates, where our DFT code's match a calculation with all the electrons."}, "notes": ["A Bader charge is not an oxidation state: in a salt it's usually smaller, and in an alloy it also counts how the atoms share the space.", "Our own script averages the atoms' charges, and gives any maximum of the density on a bond between two like atoms of a non-metal or metalloid to those atoms.", "The values leave out spin–orbit coupling."], "structure": {"cell": {"a": 5.101, "b": 5.909, "c": 2.943}, "sites": [["Os", "2a", 0, 0, 0], ["P", "4g", 0.1633, 0.3729, 0]], "relaxed_in": "r²SCAN", "starting_structure": "a measured one from the Crystallography Open Database"}, "values": {"mean_charges_e": {"Os": 0.15, "P": -0.08}, "mean_basin_volumes_Å3": {"Os": 15.5, "P": 14.4}}, "ground_state": {"method": "r²SCAN", "program": "our DFT code", "energy_above_hull_meV_per_atom": 0, "magnetic_order": "none"}, "notes_on_the_results": {"notes": ["The remaining notes are on the crystal's structure and ground state.", "At its size, the gap in r²SCAN is typically 20 to 40% too narrow, by our tests, and can be under half the real one."]}, "run_times": {"this_property": ["Our DFT code, r²SCAN single point with Bader charges (6 atoms, 420 k-points): 21 s on 4 vCPUs (AMD EPYC)."]}}